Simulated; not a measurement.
{"formula": "Nb12InAl3", "space_group": "Pmmm", "property": "plasma frequency and Fermi velocity", "method": {"name": "r²SCAN", "program": "The DFT code and BoltzTraP2 26.3.1", "known_error": "In our tests on 28 metals, its plasma frequencies missed the measured ones by 13% in the median and were mostly too high, most of all in the magnets Fe and FeSn, at 1.7 and 2.6 times the measured."}, "notes": ["BoltzTraP2 interpolated the bands from 6084 irreducible k-points. The sums over the Fermi surface are at 300 K, without spin–orbit coupling. The plasma frequency is Drude's, unscreened. All electrons are taken to have one mean free path λ, which isn't calculated. Correlations that make electrons heavier are left out."], "structure": {"cell": {"a": 5.202, "b": 5.243, "c": 10.408}, "sites": [["Nb", "2i", 0.239, 0, 0], ["Nb", "2j", 0.2588, 0, 0.5], ["Nb", "2r", 0, 0.5, 0.1321], ["Nb", "2r", 0, 0.5, 0.3739], ["Nb", "4v", 0.5, 0.2451, 0.2575], ["In", "1f", 0.5, 0.5, 0], ["Al", "1h", 0.5, 0.5, 0.5], ["Al", "2q", 0, 0, 0.2499]], "relaxed_in": "r²SCAN", "starting_structure": "a calculated one from the Materials Project"}, "values": {"plasma_frequency_eV": 3.11, "rms_fermi_velocity_1e5_m_per_s": 2.21, "resistivity_times_mean_free_path_1e-16_ohm_m2": 12.6, "lowest_plasma_frequency_eV": 3.06, "highest_plasma_frequency_eV": 3.17, "resistivity_times_mean_free_path_along_best_axis_1e-16_ohm_m2": 12.1, "resistivity_times_mean_free_path_along_worst_axis_1e-16_ohm_m2": 12.8}, "ground_state": {"method": "r²SCAN", "program": "dft", "energy_above_hull_meV_per_atom": 34, "magnetic_order": "none"}, "notes_on_the_results": {"notes": ["The plasma frequency is 3.17 eV along c, 3.10 along b and 3.06 along a, with a root mean square of 3.11. On their own k-mesh, these sums have 1.35 states per eV and atom at the Fermi level.", "The resistivity times λ is 12.1 × 10⁻¹⁶ Ω m² along c, 12.8 along b and 12.8 along a, with a harmonic mean of 12.6."]}, "run_times": {"this_property": ["r²SCAN single point with band energies, 18 runs (16 atoms, 180 k-points): from 6 s (bands at 64 k-points) to 77 s (bands at 1,014 k-points) on 16 vCPUs, summing to 12 min.", "BoltzTraP2, band interpolation and Boltzmann transport, 5 runs (16 atoms, 14 bands): from 3 s (64 irreducible k-points) to 25 s (2,197 irreducible k-points) on 4 vCPUs (AMD EPYC), summing to 42 s.", "BoltzTraP2, band interpolation and Boltzmann transport (16 atoms, 14 bands, 6,084 irreducible k-points): 2.1 min on 32 vCPUs (Intel Xeon).", "Together these used 4.3 vCPU-hours."]}}